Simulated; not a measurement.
{"formula": "La4CoCu3", "space_group": "P4/mmm", "property": "relaxed structure and formation energy", "method": {"name": "r²SCAN", "program": "dft", "known_error": "On magnetic metals in our tests, it missed measured formation enthalpies by 0.08 eV per atom and volumes by 2% on average. Its competing phases and elements may have used any of our builds. Put on one zero, their energies agreed within 0.13 meV per atom in nine of ten, but about one magnetic run in fifty ended in another state."}, "notes": ["A learned potential took the relaxation's first steps, and DFT finished it. No distortion of lower symmetry was looked for, except any that an order of spins or orbitals brings, so the crystal may be unstable against one.", "The hull is built from a list of measured and predicted phases of these elements, in the same method. Most of those were relaxed by a learned potential and then loosely by DFT, which in a few left the potential's cell as it was.", "In our tests the cohesive energies of 22 transition metals missed by 0.4 eV per atom on average, and a compound carries its elements' errors in proportion.", "The states at the Fermi level are averaged over about 0.1 eV.", "A label such as La1 counts that element's sites, in the structure's order.", "The formation energy is relative to double hcp La, ferromagnetic fcc Co (lower in r²SCAN than its usual form) and fcc Cu.", "r²SCAN puts the magnetic metals Cr, Fe and Co too low in energy beside many of their compounds, so one that has been made can seem unstable, most of all where that element is among its competing phases. In our tests, the formation energies of CoSb, Co₂P, Zr₂Co, HfCo₂, FeGe, FeSi and Cr₃Si lay about 0.1 to 0.2 eV per atom above measured ones, but those of Pt's alloys with Cr or Fe (CrPt₃, FePt, FePt₃ and Fe₃Pt) lay about as far below.", "r²SCAN can give a metal moments that are too large, or that the real one lacks, and can choose the wrong order."], "structure": {"cell": {"a": 3.615, "c": 14.633}, "sites": [["La", "2g", 0, 0, 0.12], ["La", "2g", 0, 0, 0.3742], ["Co", "1c", 0.5, 0.5, 0], ["Cu", "1d", 0.5, 0.5, 0.5], ["Cu", "2h", 0.5, 0.5, 0.2486]], "relaxed_in": "r²SCAN", "before_relaxation": {"source": "a guess, made by putting other elements into a known structure and scaling its cell", "space_group": "P4/mmm", "cell": {"a": 3.57, "c": 14.501}, "sites": [["La", "2g", 0, 0, 0.1173], ["La", "2g", 0, 0, 0.372], ["Co", "1c", 0.5, 0.5, 0], ["Cu", "1d", 0.5, 0.5, 0.5], ["Cu", "2h", 0.5, 0.5, 0.246]]}}, "values": {"formation_energy_eV_per_atom": -0.067, "energy_above_hull_meV_per_atom": 72, "cohesive_energy_eV_per_atom": 4.08, "band_gap_eV": 0.0, "states_at_fermi_level_per_eV_per_atom": 0.82, "unenhanced_sommerfeld_coefficient_mJ_per_K2_per_mol_of_atoms": 1.94, "density_g_per_cm3": 6.99, "volume_Å3_per_atom": 23.9, "magnetic_order": "antiferromagnetic", "kind_of_order_is_decided_in_this_method": true, "net_moment_μB_per_formula_unit": 0.0, "dimensions_of_bonding": 3, "is_polar": false, "nearest_neighbours_Å": {"La–Co": 3.1, "La–Cu": 3.15}, "neighbours": {"La1": "4 Co at 3.10 Å, 4 Cu at 3.17 Å and 6 La (1 at 3.51, 4 at 3.62 and 1 at 3.72 Å)", "La2": "8 Cu at 3.15 Å and 6 La (4 at 3.62, 1 at 3.68 and 1 at 3.72 Å)", "Co": "8 La at 3.10 Å [cube]", "Cu1": "8 La at 3.15 Å", "Cu2": "8 La (4 at 3.15 and 4 at 3.17 Å)"}, "shortest_distances_of_other_pairs_Å": {"Co–Co": 3.62, "Cu–Cu": 3.62, "Co–Cu": 3.64}, "lowest_mixture_of_other_formulas": [{"formula": "LaCu", "space_group": "Pnma", "share_of_atoms": 0.75, "formation_energy_eV_per_atom": -0.162, "structure_is_from": "the Materials Project"}, {"formula": "LaCo", "space_group": "P6_3/mmc", "share_of_atoms": 0.25, "formation_energy_eV_per_atom": -0.07, "structure_is_from": "our own calculations"}], "energy_above_that_mixture_meV_per_atom": 72}, "notes_on_the_results": {"notes": ["Another structure of this formula, one from Alexandria in space group Pmm2, lies 16 meV per atom below the crystal. That structure has a formation energy of −0.083 eV per atom and 24.5 Å³ per atom, and is listed with 8 atoms in its primitive cell. On its own mesh of k-points, that structure's gap is zero in r²SCAN."]}, "run_times": {"relaxation_and_ground_state": ["The learned potential PET-OMat, first guess at the structure, which DFT may not use (8 atoms): 9 s on 4 vCPUs (Intel Xeon).", "r²SCAN single point, 4 runs (8 atoms): from 12 s (256 k-points, light settings) to 41 s (484 k-points, spin-polarised) on 4 vCPUs (Intel Xeon), summing to 86 s.", "r²SCAN single point, 6 runs (16 atoms, spin-polarised): from 13 s to 47 s (both of those: 128 k-points, light settings) on 16 vCPUs, summing to 2.6 min.", "r²SCAN relaxation (8 atoms, 256 k-points, spin-polarised, 5 steps): 18 s on 16 vCPUs (AMD EPYC).", "r²SCAN single point with band energies (16 atoms, 242 k-points, bands at 96 k-points, spin-polarised): 52 s on 16 vCPUs (AMD EPYC).", "Together these used 67 vCPU-minutes."]}}